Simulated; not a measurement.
{"formula": "Mg2HgCdS4", "space_group": "I-42m", "property": "point defect", "of": {"defect": "N on S's site"}, "method": {"name": "r²SCAN supercell at one k-point, searched from several starting structures in PBEsol, corrected for its size, and set against HSE06's band edges", "program": "VASP 6.6.1, with our DFT code for the band edges and the permittivity, and pydefect 0.10.1 for the correction", "known_error": "Twenty-four acceptors' levels were 0.26 eV from measured ones on average, and mostly too deep, and localised holes were up to 0.8 eV too deep; formation energies were 0.5 eV off for Schottky and Frenkel pairs, nearly all in halides, and a like calculation of neutral oxygen vacancies was 0.8 eV off."}, "notes": ["Charges from +3 to −1 were calculated, in a supercell of 48 atoms whose images lie 10.8 Å apart. There, at one mean-value k-point, away from Γ, VASP relaxed 20 defect structures with PBEsol, and then, with r²SCAN, the best at each charge that the defect held. A relaxation stops, often at its first step in the second functional, once it is predicted to gain under 4 meV more in the first or 8 meV in the second, and that gain is counted. One that runs out of steps may have up to 50 meV left. The size correction (after Kumagai and Oba) uses a static permittivity of 8.8 to 9.6 by axis.", "N₂ is taken as no richer than at 1000 K and 1 bar, and all else is at 0 K.", "The remaining notes are on the crystal's structure and ground state.", "The gap in r²SCAN is typically 20 to 30% too narrow, by our tests."], "caution": "Some of these results are doubtful; see the notes after them.", "structure": {"cell": {"a": 5.799, "c": 11.475}, "sites": [["Mg", "4d", 0, 0.5, 0.25], ["Hg", "2a", 0, 0, 0], ["Cd", "2b", 0, 0, 0.5], ["S", "8i", 0.2479, 0.2479, 0.3673]], "relaxed_in": "r²SCAN", "starting_structure": "a calculated one from the Alexandria database"}, "values": {"host_band_gap_eV": 2.58, "stable_charges": null, "transition_levels": [{"charges": "+3/+2", "above_valence_band_eV": null, "below_conduction_band_eV": null}, {"charges": "+2/+1", "above_valence_band_eV": null, "below_conduction_band_eV": null}, {"charges": "+1/0", "above_valence_band_eV": null, "below_conduction_band_eV": null}, {"charges": "0/-1", "above_valence_band_eV": 0.75, "below_conduction_band_eV": 1.84, "kind": "hole localised at the defect"}], "formation_energy_with_fermi_level_at_valence_band_top_eV": {"+3": null, "+2": null, "+1": null, "0": 4.38, "-1": 5.12}, "formation_energy_with_fermi_level_in_mid_gap_eV": 3.83, "growth_for_these_energies": {"favours_the_defect": "most", "chemical_potentials_from_elements_at_0_K_eV": {"N": -1.03, "S": -0.48}, "in_equilibrium_with": ["the phases into which the crystal would decompose, in its place", "elemental Hg", "N₂ gas at 1000 K and 1 bar", "solid HgS from the Materials Project"]}, "unpaired_electrons": {"+3": null, "+2": null, "+1": null, "0": 1, "-1": 0}}, "ground_state": {"method": "r²SCAN", "program": "our DFT code", "energy_above_hull_meV_per_atom": 27, "magnetic_order": "none"}, "notes_on_the_results": {"notes": ["Aligned by the mean electrostatic potential, HSE06's valence-band top lies 0.40 eV below r²SCAN's, and its conduction-band bottom 0.16 eV above r²SCAN's, whose gap is 2.03 eV with the supercell's settings. These values leave out spin–orbit coupling, which hardly changes the ground state's gap. Unless it is said below, a deep level stays put while those edges move, so its depth changes by that edge's shift.", "At the level (0/−1) the hole is localised on a single N (one with 1 Cd, 1 Hg and 2 Mg neighbours). Its energy is taken from the orbital that it empties, in the distorted cell with that orbital filled, since r²SCAN would spread it out, and moves with the valence-band top from r²SCAN to HSE06. In our tests holes that spread this far over their neighbours came out 0.2 to 0.3 eV too deep in a cell of the usual size.", "At a charge of −1, it has 2 Mg at 2.03 Å, 1 Hg at 2.18 Å and 1 Cd at 2.19 Å, where S had 2 Mg at 2.45 Å, 1 Cd at 2.54 Å and 1 Hg at 2.57 Å. At a charge of +1, it has 1 S at 1.78 Å, 2 Mg at 2.08 to 2.11 Å and 1 Hg at 2.27 Å, where S had 2 Mg at 2.45 Å, 1 Cd at 2.54 Å and 1 Hg at 2.57 Å (of which 1 Cd is now 4.27 Å away), and lies 1.2 Å off the site, and one S atom has moved 1.1 Å towards the defect's site. At a charge of +2, with one unpaired electron and 86% of the atoms' spin on one N and one S, it has 1 S at 1.66 Å, 2 Mg at 2.19 Å and 1 Hg at 2.48 Å, where S had 2 Mg at 2.45 Å, 1 Cd at 2.54 Å and 1 Hg at 2.57 Å (of which 1 Cd is now 4.42 Å away), and lies 1.3 Å off the site, and one S atom has moved 1.3 Å towards the defect's site. At a charge of +3, it has 1 S at 1.66 Å, 2 Mg at 2.07 to 2.15 Å and 1 Hg at 2.39 Å, where S had 2 Mg at 2.45 Å, 1 Cd at 2.54 Å and 1 Hg at 2.57 Å (of which 1 Cd is now 4.30 Å away), and lies 1.1 Å off the site, and one S atom has moved 1.8 Å towards the defect's site, and two S have formed a bond of 2.13 Å. At a charge of 0 the defect has the localised hole. 45% of its orbital is on one N, with 11% on one Hg, 8% on one S and 6% on one Cd nearby. The N's 2 bonds to Mg, of 2.03 Å, lengthen by 0.09 Å, its bond to Hg, of 2.18 Å, shortens by 0.01 Å, and its bond to Cd, of 2.19 Å, lengthens by 0.09 Å.", "These energies put the crystal 27 meV per atom above its competing phases of other formulas, which is within the functional's error, so it is taken as level with them, which narrows the chemical potentials' range or fixes them.", "The following capture's numbers are only for information, and aren't settled, since the carrier is loosely trapped, and in GaN such a one's emission came out 0.8 eV too low. At a charge of 0 the defect can capture an electron from the conduction-band bottom, which frees 1.84 eV. The atoms then move, by 3.6 amu^½ Å in mass-weighted distance, and give 0.40 eV to phonons, so the emission peaks at 1.44 eV. Of that relaxation, 0.17 eV is the correction for the cell's size, mostly for the ions' polarisation beyond it. The motion and its forces are only those within the cell. By the forces that set off that motion, the phonons' mean energy is 38 meV, and so the Huang–Rhys factor is 11. That makes the band 0.29 eV wide at half its height in the cold, and 0.37 eV at 300 K. The two states' parabolas cross 1.3 eV up, which is the classical barrier to capture without light. Any error in HSE06's gap passes into these energies.", "Where this defect's charge is +3 or +2, an atom has left its site, or a carrier lies some way off, so the defect has no clear centre. The size correction's point charge is then put at whichever of several places, among the defect's parts, makes the correction largest. One point charge describes so extended a defect only roughly, so those energies and their levels are less sure.", "The charges +2 and 0 came out stable by no more than this method's error, so they may not all be stable. Only the nearest neighbours are listed, so longer bonds may be left out. HSE06 often makes so wide a gap too narrow, by a few tenths of an eV or, in the widest, by over 2 eV, so levels may lie further from one edge or both than is given, and one just inside the true gap may be missed. The edges' error also passes into the formation energies of charged states, and of those with a shallow or localised carrier.", "With two or more holes, this defect may have a lower structure than the search found, since the atoms around it can then bond or move in more ways than were tried. So the values that this is likeliest to change aren't given, and the others are for the structures that were found."]}, "run_times": {"this_property": ["Our DFT code, r²SCAN single point (8 atoms, 75 k-points): 7 s on 4 vCPUs (AMD EPYC).", "Our DFT code, HSE06 single point with band energies (8 atoms, 75 k-points, bands at 1 k-point): 42 s on 16 vCPUs (AMD EPYC).", "Our DFT code, r²SCAN single point with band energies (8 atoms, 5×5×5 k-mesh, bands at 4 k-points): 7 s on 4 vCPUs (AMD EPYC).", "Our DFT code, r²SCAN DFPT Γ-point phonons, permittivity and Born charges with their ground state (8 atoms, 75 k-points, further k-points of its own for the field's response): 22 s on 16 vCPUs (AMD EPYC).", "pydefect, finite-size charge corrections, 30 runs: 3 to 5 s each on 4 vCPUs (AMD EPYC), summing to 1.8 min.", "Its runs, timed or not, include those on the perfect crystal, and any on an element, but not those behind its hull of competing phases."]}}